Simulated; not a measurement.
{"formula": "BaZn(CO3)2", "space_group": "R-3", "property": "surface energy and band edges", "of": {"face": "(1 0 -1 4)", "termination": "O, with O at 0.51 Å and CO at 0.85 Å beneath it as cut"}, "method": {"name": "r²SCAN on a slab, with HSE06 for the band edges that are marked so", "program": "dft", "known_error": "In our tests on ten faces, ionisation energies were on average 0.4 eV off in HSE06 and 0.8 in r²SCAN, and up to 1.1 and 1.7 too low (MgO), and seven faces' affinities 0.3 and 0.4 eV off on average, and up to 0.9 and 1.2; the surface energy is untested."}, "notes": ["The band edges are the crystal's own, and leave out the face's states in the gap.", "The cut breaks 9.8 Ba–O (2.75 to 3.21 Å) and 4.9 Zn–O (2.08 Å) bonds per nm², for the two new faces together.", "The slab is bare and stoichiometric. A learned potential (PET-OMat) chose its cut and starting positions, from which r²SCAN relaxed it, with its middle held. A reconstruction may have been missed.", "The remaining notes are on the crystal's structure and ground state.", "The gap in r²SCAN is typically 20 to 30% too narrow, by our tests."], "structure": {"cell": {"a": 5.015, "c": 17.078}, "sites": [["Ba", "3a", 0, 0, 0], ["Zn", "3b", 0, 0, 0.5], ["C", "6c", 0, 0, 0.2378], ["O", "18f", 0.0442, 0.4673, 0.9069]], "relaxed_in": "r²SCAN", "starting_structure": "a calculated one, made by putting other elements into a structure from the Materials Project or the Crystallography Open Database and relaxing it with the learned potential PET-OMat", "slab": {"atoms": 60, "thickness_A": 18.3, "surface_cell": {"a": 5.01, "b": 8.12, "gamma": 90.0}}}, "values": {"surface_energy_J_per_m2": 0.36, "ionisation_energy_eV": 6.35, "electron_affinity_eV": 1.81, "ionisation_energy_hse06_eV": 7.26, "electron_affinity_hse06_eV": 1.4, "gap_at_face_eV": 4.36, "filled_surface_states_above_valence_top_eV": 0.18, "tensile_surface_stress_averaged_over_directions_N_per_m": 1.1, "outer_atoms_move_out_from_slab_middle_A": {"O": -0.13}}, "ground_state": {"method": "r²SCAN", "program": "dft", "energy_above_hull_meV_per_atom": 25, "magnetic_order": "none"}, "run_times": {"this_property": ["The learned potential PET-OMat, first guess at the structure, which DFT may not use (10 atoms): 7 s on 4 vCPUs (Intel Xeon).", "The learned potential PET-OMat, screening and relaxations of candidate slabs, 3 runs (at most 128 atoms): from 4.2 min (1 face) to 19 min (13 faces) on 16 vCPUs (AMD EPYC), summing to 28 min.", "r²SCAN relaxation in a fixed cell, 2 runs (cell with vacuum): 23 s (40 atoms, 8 k-points, 7 steps) and 36 s (30 atoms, 12 k-points, 9 steps) on 16 vCPUs (AMD EPYC).", "r²SCAN single point, 4 runs: from 5 s (10 atoms, 96 k-points) to 37 s (30 atoms, 16 k-points, cell with vacuum) on 4 vCPUs, summing to 79 s.", "r²SCAN relaxation in a fixed cell, 5 runs (cell with vacuum): from 28 s (50 atoms, 12 k-points, 7 steps) to 45 s (60 atoms, 8 k-points, 11 steps) on 16 vCPUs (AMD EPYC), summing to 3.2 min.", "r²SCAN single point, 6 runs (cell with vacuum): from 12 s (60 atoms, 6 k-points) to 36 s (80 atoms, 12 k-points) on 16 vCPUs (AMD EPYC), summing to 2.1 min.", "r²SCAN single point, 3 runs: from 21 s (20 atoms, 60 k-points) to 28 s (40 atoms, 6 k-points, cell with vacuum) on 4 vCPUs (AMD EPYC), summing to 74 s.", "r²SCAN single point with band energies, 3 runs (bands at 29 k-points, cell with vacuum): from 38 s (50 atoms, 16 k-points) to 86 s (80 atoms, 12 k-points) on 16 vCPUs (AMD EPYC), summing to 3.0 min.", "r²SCAN single point with band energies, 2 runs (10 atoms, bands at 1 k-point): 6 s (50 k-points) and 7 s (4×4×4 k-mesh) on 4 vCPUs (AMD EPYC).", "HSE06 single point with band energies (10 atoms, 50 k-points, bands at 3 k-points): 10 s on 16 vCPUs (AMD EPYC).", "HSE06 single point, 3 runs (6 k-points, cell with vacuum): from 30 s (30 atoms) to 64 s (60 atoms) on 16 vCPUs, summing to 2.5 min.", "Together these used 11 vCPU-hours.", "These runs were for 4 cuts of its faces together."]}}